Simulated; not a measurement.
{"formula": "La5Mg3", "space_group": "P4/mmm", "property": "relaxed structure and formation energy", "method": {"name": "r²SCAN", "program": "dft", "known_error": "On alloys and other crystals with few anions or none in our tests, it missed measured formation enthalpies by 0.05 eV per atom and volumes by 1.5% on average. Its competing phases and elements may have used any of our builds. Put on one zero, their energies agreed within 0.13 meV per atom in nine of ten, but about one magnetic run in fifty ended in another state."}, "notes": ["A learned potential took the relaxation's first steps, and DFT finished it. No distortion of lower symmetry was looked for, except any that an order of spins or orbitals brings, so the crystal may be unstable against one.", "The hull is built from a list of measured and predicted phases of these elements, in the same method. Most of those were relaxed by a learned potential and then loosely by DFT, which in a few left the potential's cell as it was.", "The states at the Fermi level are averaged over about 0.1 eV.", "A label such as La1 counts that element's sites, in the structure's order.", "The formation energy is relative to double hcp La and hcp Mg.", "Our list of phases has no other structure of this formula, so none was compared.", "r²SCAN can give a metal moments that are too large, or that the real one lacks, and can choose the wrong order."], "caution": "Some of these results are doubtful; see the notes after them.", "values": {"formation_energy_eV_per_atom": -0.091, "energy_above_hull_meV_per_atom": 9, "cohesive_energy_eV_per_atom": 3.19, "band_gap_eV": 0.0, "states_at_fermi_level_per_eV_per_atom": 0.89, "unenhanced_sommerfeld_coefficient_mJ_per_K2_per_mol_of_atoms": 2.09, "density_g_per_cm3": 4.77, "volume_Å3_per_atom": 33.37, "magnetic_order": "ferromagnetic", "kind_of_order_is_decided_in_this_method": false, "net_moment_μB_per_formula_unit": 1.91, "dimensions_of_bonding": 3, "is_polar": false, "nearest_neighbours_Å": {"La–Mg": 3.43}, "neighbours": {"La1": "8 Mg at 3.45 Å and 6 La (2 at 3.96 and 4 at 3.98 Å)", "La2": "4 Mg at 3.44 Å and 9 La (4 at 3.76, 1 at 3.96 and 4 at 3.98 Å)", "La3": "4 Mg at 3.43 Å and 9 La (4 at 3.76, 1 at 3.92 and 4 at 3.98 Å)", "Mg1": "8 La at 3.43 Å [cube]", "Mg2": "8 La (4 at 3.44 and 4 at 3.45 Å) [cube]"}, "shortest_distances_of_other_pairs_Å": {"Mg–Mg": 3.97}, "lowest_mixture_of_other_formulas": [{"formula": "LaMg", "space_group": "Pm-3m", "share_of_atoms": 0.583, "formation_energy_eV_per_atom": -0.125, "structure_is_from": "the Materials Project"}, {"formula": "La4Mg", "space_group": "I4/mmm", "share_of_atoms": 0.417, "formation_energy_eV_per_atom": -0.065, "structure_is_from": "the Materials Project"}], "energy_above_that_mixture_meV_per_atom": 9}, "structure": {"cell": {"a": 3.983, "c": 16.831}, "sites": [["La", "1a", 0, 0, 0], ["La", "2g", 0, 0, 0.2353], ["La", "2h", 0.5, 0.5, 0.3834], ["Mg", "1b", 0, 0, 0.5], ["Mg", "2h", 0.5, 0.5, 0.118]], "relaxed_in": "r²SCAN", "before_relaxation": {"source": "a calculated one from the Alexandria database", "space_group": "P4/mmm", "cell": {"a": 3.959, "c": 16.724}, "sites": [["La", "1a", 0, 0, 0], ["La", "2g", 0, 0, 0.2346], ["La", "2h", 0.5, 0.5, 0.3826], ["Mg", "1b", 0, 0, 0.5], ["Mg", "2h", 0.5, 0.5, 0.1181]]}}, "notes_on_the_results": {"notes": ["The magnetic order is undecided, since the lowest states are too close to rank with confidence."]}, "run_times": {"relaxation_and_ground_state": ["The learned potential PET-MAD, first guess at the structure, which DFT may not use (8 atoms): 10 s on 4 vCPUs (AMD EPYC).", "r²SCAN single point, 11 runs (8 atoms): from 9 s (196 k-points, light settings) to 52 s (196 k-points, spin-polarised, light settings) on 4 vCPUs (AMD EPYC), summing to 5.5 min.", "r²SCAN single point, 13 runs (16 atoms, spin-polarised): from 10 s (100 k-points, light settings) to 37 s (128 k-points, light settings) on 16 vCPUs (AMD EPYC), summing to 4.7 min.", "r²SCAN relaxation (8 atoms, 243 k-points, spin-polarised, 5 steps): 17 s on 16 vCPUs (AMD EPYC).", "r²SCAN single point with band energies (8 atoms, 324 k-points, bands at 111 k-points, spin-polarised): 19 s on 16 vCPUs (AMD EPYC).", "Together these used 1.8 vCPU-hours."]}}